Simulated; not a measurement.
{"formula": "Mg3AgAu5", "space_group": "P6_3/mcm", "property": "orbital make-up of the electronic states", "method": {"name": "r²SCAN, with Löwdin's projections of the states", "program": "our DFT code", "known_error": "In our tests on 61 crystals, our DFT code and VASP agreed within 0.05 eV on a centre and 1 point on a share nine times in ten, but another choice of orbitals often changes a share by 10 to 60% of itself, and typically moves a centre by 0.1 eV, or by 0.3 for an early metal's d and 0.7 for a metal's p."}, "notes": ["Our DFT code projects the states on free atoms' orbitals, made orthogonal by Löwdin's method, and our own script averages over energy, so counts and shares are approximate.", "A shell's centre is the mean energy of the middle 80% of its filled states, over all its element's atoms, and its marks are the means around their 10% and 90% points. Its count includes its share of the bonds, so a formally empty shell has one too.", "Energies are from the Fermi level, and states are counted down to −12 eV. A shell may have gaps between its marks, so its centre is a mean and needn't be a level. Weight in a distant band can pull a mark far out, and the centre too.", "Densities of states are of both spins, and are converged to about 5%, except beside narrow peaks and in dips. Those at the Fermi level are averaged over about 0.1 eV, so beside a steep edge they take in its tail.", "These states are calculated without spin–orbit coupling, which would split Au 5d."], "caution": "Some of these results are doubtful; see the notes after them.", "structure": {"cell": {"a": 8.014, "c": 5.662}, "sites": [["Mg", "6g", 0.3471, 0, 0.25], ["Ag", "2b", 0, 0, 0], ["Au", "4d", "1/3", "2/3", 0], ["Au", "6g", 0.6806, 0, 0.25]], "relaxed_in": "r²SCAN", "starting_structure": "a calculated one from the Alexandria database"}, "values": {"filled_shells": {"Ag 4d": {"electrons_per_atom": 9.9, "centre_eV": -4.86, "lower_mark_eV": -6.2, "upper_mark_eV": -3.5}, "Au 5d": {"electrons_per_atom": 9.8, "centre_eV": -4.8, "lower_mark_eV": -6.2, "upper_mark_eV": -3.3}}, "states_at_the_fermi_level_per_eV_per_atom": 0.31, "mean_states_per_eV_per_atom_in_ranges_from_the_fermi_level": {"−1.5 to 0 eV": 0.27, "−0.3 to 0 eV": 0.29, "0 to 0.3 eV": 0.3, "0 to 1.5 eV": 0.24}, "shares_at_the_fermi_level_percent": {"Au 5d": 11, "Ag 4d": 2, "the rest": 88}, "states_at_the_fermi_level_per_eV_per_atom_of_its_element": {"Ag 4d": 0.043, "Au 5d": 0.061}}, "ground_state": {"method": "r²SCAN", "program": "our DFT code", "energy_above_hull_meV_per_atom": 25, "magnetic_order": "none"}, "notes_on_the_results": {"notes": ["Within 1.5 eV of the Fermi level the density of states, per eV and atom and averaged over about 0.1 eV, is highest (0.31) at +0.15 eV. Within 1.5 eV of the Fermi level it is lowest (0.21) at the upper end of that range.", "The rest of the states lies in shells that aren't named, such as most elements' outer s, or in no orbital, as between the atoms. At the Fermi level it is so large that the named shells are a poor description. Most metals' empty p shells aren't projected on, so their neighbours' counts and shares take in part of that weight."]}, "run_times": {"this_property": ["Our DFT code, r²SCAN single point with density of states (18 atoms, 175 k-points, 1,200-point k-mesh for the density of states): 19 s on 16 vCPUs (AMD EPYC)."]}}